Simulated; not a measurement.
{"formula": "AgSe", "space_group": "Cmcm", "property": "band gap", "method": {"name": "HSE06, without phonons or spin–orbit coupling", "program": "dft", "known_error": "In our tests HSE06 closed several narrow gaps, of up to 0.3 eV, and an optical one of 0.75 eV. A zero can also be false where the real crystal has a lower symmetry."}, "notes": ["The calculation keeps the crystal's symmetry, so it could miss a gap that needs orbitals or charges to order, or atoms to pair."], "caution": "The crystal's structure or ground state is in some doubt; see the notes after the results.", "structure": {"cell": {"a": 4.218, "b": 7.751, "c": 17.933}, "sites": [["Ag", "4c", 0, 0.0517, 0.25], ["Ag", "8f", 0, 0.1534, 0.6092], ["Se", "4c", 0, 0.7276, 0.25], ["Se", "8f", 0, 0.4832, 0.5652]], "relaxed_in": "r²SCAN+rVV10", "starting_structure": "a guess, made by putting other elements into another crystal's structure, and relaxing or resizing it with learned potentials"}, "values": {"band_gap_eV": 0.0}, "ground_state": {"method": "r²SCAN+rVV10", "program": "dft", "energy_above_hull_meV_per_atom": 65, "band_gap_eV": 0.0, "magnetic_order": "none"}, "notes_on_the_results": {"notes": ["The remaining notes are on the crystal's structure and ground state.", "Another structure of this formula, one built by analogy with a form of AgTe, in space group Pnma, lies 27 meV per atom below the crystal."]}, "run_times": {"this_property": ["HSE06 single point with band energies (12 atoms, 60 k-points, bands at 10 k-points): 71 s on 16 vCPUs (Intel Xeon).", "HSE06 single point (12 atoms, 60 k-points): 26 s on 16 vCPUs (AMD EPYC).", "Together these used 26 vCPU-minutes."]}}